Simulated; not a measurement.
{"formula": "Sr2IrPtSn4", "space_group": "Amm2", "property": "orbital make-up of the electronic states", "method": {"name": "r²SCAN, with Löwdin's projections of the states", "program": "our DFT code", "known_error": "In our tests on 61 crystals, our DFT code and VASP agreed within 0.05 eV on a centre and 1 point on a share nine times in ten, but another choice of orbitals often changes a share by 10 to 60% of itself, and typically moves a centre by 0.1 eV, or by 0.3 for an early metal's d and 0.7 for a metal's p."}, "notes": ["Our DFT code projects the states on free atoms' orbitals, made orthogonal by Löwdin's method, and our own script averages over energy, so counts and shares are approximate.", "A shell's centre is the mean energy of the middle 80% of its filled states, over all its element's atoms, and its marks are the means around their 10% and 90% points. Its count includes its share of the bonds, so a formally empty shell has one too.", "Energies are from the Fermi level, and states are counted down to −12 eV, or −17 for Sn 5s and Sn 5p. A shell may have gaps between its marks, so its centre is a mean and needn't be a level. Weight in a distant band can pull a mark far out, and the centre too.", "Densities of states are of both spins, and are converged to about 5%, except beside narrow peaks and in dips. Those at the Fermi level are averaged over about 0.1 eV, so beside a steep edge they take in its tail.", "The rest of the states lies in shells that aren't named, such as most elements' outer s, or in no orbital, as between the atoms. Most metals' empty p shells aren't projected on, so their neighbours' counts and shares take in part of that weight.", "The empty d shell of Sr is projected on for the shares, and not for the counts.", "The d shell of Sr is wide enough to take in part of the neighbours' states, so its weight at the Fermi level can be too high.", "These states are calculated without spin–orbit coupling, which would split Ir 5d, Pt 5d and Sn 5p."], "structure": {"cell": {"a": 7.682, "b": 4.379, "c": 11.795}, "sites": [["Sr", "2a", 0, 0, 0], ["Sr", "2b", 0.5, 0, 0.1202], ["Ir", "2a", 0, 0, 0.2726], ["Pt", "2b", 0.5, 0, 0.8462], ["Sn", "4c", 0.1983, 0, 0.7151], ["Sn", "4c", 0.2955, 0, 0.4049]], "relaxed_in": "r²SCAN", "starting_structure": "a calculated one from the Open Quantum Materials Database"}, "values": {"filled_shells": {"Ir 5d": {"electrons_per_atom": 8.3, "centre_eV": -2.56, "lower_mark_eV": -4.5, "upper_mark_eV": -1.0}, "Pt 5d": {"electrons_per_atom": 9.1, "centre_eV": -3.63, "lower_mark_eV": -5.1, "upper_mark_eV": -2.1}, "Sn 5s": {"electrons_per_atom": 1.5, "centre_eV": -7.48, "lower_mark_eV": -9.9, "upper_mark_eV": -2.4}, "Sn 5p": {"electrons_per_atom": 2.9, "centre_eV": -3.05, "lower_mark_eV": -6.6, "upper_mark_eV": -0.7}}, "states_at_the_fermi_level_per_eV_per_atom": 0.36, "mean_states_per_eV_per_atom_in_ranges_from_the_fermi_level": {"−1.5 to 0 eV": 0.5, "−0.3 to 0 eV": 0.4, "0 to 0.3 eV": 0.35, "0 to 1.5 eV": 0.33}, "shares_at_the_fermi_level_percent": {"Sn 5p": 42, "Sr 4d": 19, "Ir 5d": 15, "Sn 5s": 9, "Pt 5d": 7, "the rest": 7}, "states_at_the_fermi_level_per_eV_per_atom_of_its_element": {"Sr 4d": 0.28, "Ir 5d": 0.44, "Pt 5d": 0.2, "Sn 5s": 0.065, "Sn 5p": 0.31}}, "ground_state": {"method": "r²SCAN", "program": "our DFT code", "energy_above_hull_meV_per_atom": 9, "magnetic_order": "none"}, "notes_on_the_results": {"notes": ["Within 1.5 eV of the Fermi level the density of states, per eV and atom and averaged over about 0.1 eV, is highest (0.63) at the lower end of that range. Within 1.5 eV of the Fermi level it is lowest (0.25) at +1.05 eV."]}, "run_times": {"this_property": ["Our DFT code, r²SCAN single point with density of states, 2 runs (8 atoms, 405 k-points, 2,304-point k-mesh for the density of states): 53 to 55 s each on 16 vCPUs (AMD EPYC).", "Of these, the runs added for the analysis of the shells (methods run: r²SCAN) used 15 vCPU-minutes.", "Of these, the runs added for the analysis of the Fermi level (methods run: r²SCAN) used 14 vCPU-minutes.", "A calculation may also rest on runs that weren't added for it."]}}